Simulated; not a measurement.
{"formula": "NiRhP", "space_group": "P4/nmm", "property": "shifts of the vibrations at Γ with pressure", "method": {"name": "harmonic modes at Γ, from force constants by perturbation theory in r²SCAN, in cells with 2% less and more volume, with the shape and atoms relaxed", "program": "The DFT code, with our own scripts for the modes and their slopes", "known_error": "In our only test on a metal, Sb, the slope was nearly twice the measured one, while in 14 insulators without moments, half of 62 measured slopes, all under 10 cm⁻¹ per GPa, were met within 0.4."}, "notes": ["A Grüneisen parameter is −d ln ν/d ln V, and a slope is that times the frequency over the bulk modulus, both at zero pressure and 0 K.", "In our tests, two codes' Grüneisen parameters differed by up to 0.15 for lines above 170 cm⁻¹, and mostly by up to 0.4 for those from 90 to 150, and none under 90 was compared. For a line near 90 cm⁻¹ that pressure softens fast, they were −5.9 and −4.4.", "In our tests on 20 non-magnetic metals in r²SCAN, 1.5 times the k-points along each axis changed the highest line's Grüneisen parameter by 3% or less in 18, and by 10 and 14% in the other two.", "The k-points can move a metal's low modes far: in our tests a denser mesh raised one by half in one metal, and made a large imaginary one real in another."], "caution": "Some of these results are doubtful; see the notes after them.", "structure": {"origin_choice": 2, "cell": {"a": 3.491, "c": 5.833}, "sites": [["Ni", "2a", 0.75, 0.25, 0], ["Rh", "2c", 0.25, 0.25, 0.3682], ["P", "2c", 0.25, 0.25, 0.753]], "relaxed_in": "r²SCAN", "starting_structure": "a calculated one from the Materials Project"}, "values": {"highest_mode_slope_cm-1_per_GPa": 2.6, "highest_mode_gruneisen_parameter": 1.28, "least_gruneisen_parameter_of_modes_from_50_cm-1": 1.28, "modes": [{"frequency_cm-1": 94, "symmetry": "Eu", "allowed_in": "infrared", "gruneisen_parameter": 6.8, "slope_cm-1_per_GPa": 2.7, "kinetic_energy_and_motion": "Rh 47%, Ni 36%, P 17%; stretches Rh–P"}, {"frequency_cm-1": 161, "symmetry": "Eg", "allowed_in": "Raman", "gruneisen_parameter": 2.5, "slope_cm-1_per_GPa": 1.7, "kinetic_energy_and_motion": "Rh 97%"}, {"frequency_cm-1": 173, "symmetry": "B1g", "allowed_in": "Raman", "gruneisen_parameter": 2.17, "slope_cm-1_per_GPa": 1.6, "kinetic_energy_and_motion": "Ni 100%"}, {"frequency_cm-1": 217, "symmetry": "A1g", "allowed_in": "Raman", "gruneisen_parameter": 1.97, "slope_cm-1_per_GPa": 1.8, "kinetic_energy_and_motion": "Rh 99%"}, {"frequency_cm-1": 229, "symmetry": "Eg", "allowed_in": "Raman", "gruneisen_parameter": 1.98, "slope_cm-1_per_GPa": 1.9, "kinetic_energy_and_motion": "P 77%, Ni 21%; stretches Rh–P"}, {"frequency_cm-1": 234, "symmetry": "A2u", "allowed_in": "infrared", "gruneisen_parameter": 2.06, "slope_cm-1_per_GPa": 2.1, "kinetic_energy_and_motion": "Ni 60%, Rh 39%"}, {"frequency_cm-1": 274, "symmetry": "Eu", "allowed_in": "infrared", "gruneisen_parameter": 2.21, "slope_cm-1_per_GPa": 2.6, "kinetic_energy_and_motion": "P 66%, Ni 33%; stretches Ni–P and Rh–P"}, {"frequency_cm-1": 338, "symmetry": "Eg", "allowed_in": "Raman", "gruneisen_parameter": 2.26, "slope_cm-1_per_GPa": 3.2, "kinetic_energy_and_motion": "Ni 76%, P 23%; stretches Ni–P"}, {"frequency_cm-1": 410, "symmetry": "A2u", "allowed_in": "infrared", "gruneisen_parameter": 1.48, "slope_cm-1_per_GPa": 2.6, "kinetic_energy_and_motion": "P 83%; stretches Ni–P and Rh–P"}, {"frequency_cm-1": 475, "symmetry": "A1g", "allowed_in": "Raman", "gruneisen_parameter": 1.28, "slope_cm-1_per_GPa": 2.6, "kinetic_energy_and_motion": "P 99%; stretches Rh–P and Ni–P"}], "bulk_modulus_GPa": 234, "percent_change_of_axes_for_1_percent_of_volume": {"a": 0.41, "c": 0.18}}, "ground_state": {"method": "r²SCAN", "program": "dft", "energy_above_hull_meV_per_atom": 0, "magnetic_order": "none"}, "notes_on_the_results": {"notes": ["If it's really a metal, free electrons largely hide the infrared lines.", "A separate calculation of its harmonic spectrum, by frozen waves, found no imaginary mode at its own wavevectors."]}, "run_times": {"this_property": ["r²SCAN relaxation in a fixed cell, 5 runs (6 atoms, 1,210 k-points): from 6 s (2 steps) to 11 s (3 steps) on 16 vCPUs (AMD EPYC), summing to 39 s.", "r²SCAN DFPT Γ-point phonons with their ground state, 3 runs (6 atoms, 1,210 k-points): 2.8 to 3.1 min each on 16 vCPUs (AMD EPYC), summing to 8.8 min.", "Together these used 2.5 vCPU-hours."]}}